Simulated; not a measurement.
{"material": "amorphous SiO₂/largely crystalline HfO₂ with an oxide layer of 50% C and 50% Ta", "family": "dipole layers between amorphous silica and largely crystalline hafnia", "design": {"dopant": "Ta", "codopant": "C", "share": 50}, "added_cations_1e14_per_cm2": {"C": 3.63, "Ta": 3.63}, "method": "Learned potentials made this structure. NEP89 quenched the two films, and PET-MAD relaxed them, and then, with every mass set to 25 u, melted the middle of the stack at 5000 K, held it at 3200 K for 4.5 ps, cooled it to 1400 K in 9 ps and then to 100 K, and relaxed it. r²SCAN at 500 eV (PAW, Γ point, dipole correction) then relaxed it for up to 12 steps, towards 0.12 eV/Å. Atoms tagged 0 stayed where the potentials put them, and those tagged 2 moved as one body. The undoped stacks' and crystalline oxides' values were calculated beforehand in the DFT code, with the same PAW files. A threshold shift is the vacuum step of a blank, which is the same stack with a layer of HfO₂, less this stack's. In trials with C alone, no chain of bonds joined the silica to the hafnia in 12 of 16 cells. The shift of such a cell is that of two separate faces with the oxide between them, and not of a bonded gate stack. About half of the carbon was free CO₂.", "check_against_measurements": "This method missed its check: for six elements, differences between mean shifts were 0.32 V off, where 0.25 was allowed and predicting no change gives 0.44. That supports a large change's direction, and not its size. The other quantities are unchecked.", "limits": "There is no silicon channel, gate metal or fixed charge, and the layer was put at the interface by hand. The potentials have no explicit long-range electrostatics. PET-MAD's energies favour large dipoles more than r²SCAN's do, so it probably exaggerates differences between layers. The slab's free faces can set its gap. The melt's height is fixed by an assumed volume for each oxide, which the added thickness mostly repeats.", "note": "This is one small glass. Its step scatters from glass to glass by 0.6 to 1.2 V, depending on the layer, so only the mean of many is a prediction. A state's shares are as the DFT code divides it among the atoms, and another division would give other shares.", "zero_of_the_shifts": "The blank only adds HfO₂ to HfO₂, which should shift nothing, yet its vacuum step lies 0.26 ± 0.05 V from that of the stack with no layer, for an unknown cause. So the zero of these shifts is unsure by about that much, and those from the blank were mostly more negative than the measured ones.", "threshold_shift_of_all_cells_V": {"mean": -0.28, "standard_error": 0.088, "cells": 122, "mean_from_the_stack_with_no_layer": -0.017}, "r2SCAN": {"vacuum_step_hafnia_less_silica_eV": -0.922, "slab_gap_eV": 3.776, "highest_filled_state_shares": {"Si": 0.0, "O": 0.95, "Hf": 0.05, "C": 0.0, "Ta": 0.0}, "lowest_empty_state_shares": {"Si": 0.02, "O": 0.34, "Hf": 0.01, "C": 0.02, "Ta": 0.61}, "threshold_shift_V": -0.694, "largest_force_left_eV_per_angstrom": 0.932, "dopants": {"C": {"effective_coordination_number": 2.25, "oxygen_bond_angstrom": 1.192, "share_of_its_oxygens_on_Si": 0.0, "share_of_its_oxygens_on_Hf": 0.22}, "Ta": {"effective_coordination_number": 4.66, "oxygen_bond_angstrom": 1.917, "share_of_its_oxygens_on_Si": 0.39, "share_of_its_oxygens_on_Hf": 0.44}}, "Si_O_Si_bridges": 44, "oxygens_on_one_Si": 8, "O_O_bonds": 0}, "structure_from_the_learned_potentials": {"cell_angstrom": [10.5, 10.5, 30.0], "elements": "Si O Si O O O O O O Si O O O O Si Si O Si O Si O O O O Si O Si Si O O Si O O Si Si Si O O O Si O Si O O O Si Si Si Si O O O O O O O O O O O Si Si O O Si O O Si O O O O Hf O O O O O O O O O O O Hf Hf Hf O Hf O O O O O Hf Hf O O Hf O Hf O O O Hf O O O O Hf Hf O O Hf O O O O Hf Hf O O Hf Hf O O Hf O O Hf O O O Hf Hf O O O Hf O Hf O Hf O O O O O O O O O O O C C Ta O O O Ta O Ta Ta O C C O O O", "tags": "11101010110010101110000110000110000010011010110111100110111000100001110011112122211211121222111221212222121122212221211121121112211112211221222211111111111111111111111111", "positions_angstrom": [[6.322, 9.438, 10.815], [10.112, 1.13, 10.136], [3.496, 9.4, 11.511], [9.895, 1.526, 6.137], [7.643, 3.157, 9.729], [2.95, 8.216, 5.415], [3.734, 8.173, 12.561], [3.954, 6.67, 8.84], [7.614, 1.61, 11.593], [9.284, 1.515, 11.531], [7.539, 0.433, 5.369], [5.524, 9.154, 5.34], [0.798, 7.619, 11.845], [8.316, 4.594, 7.781], [4.655, 6.909, 12.974], [4.426, 3.384, 8.663], [5.796, 7.396, 14.015], [7.236, 4.466, 8.899], [1.468, 2.904, 10.525], [0.412, 2.685, 6.68], [1.203, 8.597, 7.326], [1.874, 0.763, 8.305], [1.94, 2.366, 6.264], [7.241, 5.707, 9.936], [6.755, 5.528, 11.463], [10.326, 4.081, 6.115], [7.068, 9.426, 5.81], [8.041, 10.284, 8.41], [0.317, 2.795, 8.309], [5.75, 8.333, 9.782], [2.288, 5.371, 13.894], [9.375, 7.399, 7.361], [2.1, 6.208, 6.909], [9.219, 7.242, 5.743], [4.06, 9.236, 6.07], [2.875, 1.327, 7.115], [1.544, 3.16, 19.877], [3.12, 4.274, 8.335], [8.546, 5.795, 5.418], [0.573, 3.94, 11.501], [7.107, 8.843, 12.101], [1.636, 7.568, 6.137], [5.406, 6.374, 11.641], [5.764, 4.244, 8.31], [9.894, 2.945, 12.062], [6.595, 2.735, 10.881], [8.265, 1.59, 6.246], [4.32, 8.199, 9.048], [0.475, 6.722, 10.513], [5.07, 2.705, 10.144], [7.466, 10.181, 9.911], [0.289, 7.352, 5.21], [3.415, 0.221, 6.071], [7.911, 6.183, 12.431], [3.199, 8.868, 10.01], [9.588, 9.929, 8.074], [6.525, 3.994, 11.924], [4.963, 10.203, 11.391], [8.059, 6.584, 15.204], [7.849, 1.303, 7.824], [10.303, 8.498, 8.124], [2.657, 5.803, 8.384], [1.65, 6.147, 9.571], [7.112, 9.356, 7.442], [8.732, 4.411, 6.237], [4.313, 8.902, 7.621], [8.168, 8.371, 5.209], [0.913, 1.795, 9.386], [2.115, 10.112, 11.977], [10.264, 7.895, 9.629], [4.19, 2.051, 7.76], [7.878, 3.098, 5.744], [3.708, 9.422, 18.693], [6.763, 2.785, 19.215], [9.732, 6.642, 19.256], [4.11, 2.65, 19.832], [0.703, 4.195, 24.79], [4.235, 5.718, 21.156], [4.204, 4.196, 24.79], [0.704, 9.445, 24.791], [9.456, 1.786, 22.781], [0.631, 0.798, 21.161], [9.524, 4.928, 14.994], [7.704, 9.444, 24.79], [6.533, 4.23, 17.92], [3.132, 3.774, 18.461], [5.966, 6.798, 20.559], [4.205, 9.444, 24.79], [2.629, 6.764, 20.573], [5.955, 9.762, 22.971], [5.953, 1.788, 22.781], [9.455, 9.761, 22.97], [7.72, 0.795, 21.007], [10.332, 4.345, 17.739], [0.806, 1.088, 17.497], [2.454, 8.294, 24.361], [4.201, 7.004, 24.728], [7.16, 8.376, 20.519], [9.455, 3.044, 24.363], [3.303, 8.612, 16.844], [4.205, 5.629, 23.26], [7.706, 4.195, 24.791], [7.707, 7.003, 24.731], [4.206, 1.754, 24.738], [8.896, 7.611, 20.855], [2.454, 4.513, 22.972], [5.329, 0.067, 18.758], [2.26, 5.501, 19.017], [9.455, 4.508, 22.968], [5.955, 3.044, 24.364], [9.455, 8.293, 24.362], [8.4, 8.646, 17.492], [0.704, 7.002, 24.735], [4.206, 0.382, 23.265], [2.449, 7.04, 22.777], [4.317, 7.995, 19.951], [0.705, 1.754, 24.736], [4.142, 0.442, 21.152], [0.172, 8.302, 18.517], [0.433, 3.748, 16.011], [2.456, 1.792, 22.783], [6.853, 2.074, 16.475], [0.168, 4.715, 19.622], [2.454, 3.046, 24.365], [9.402, 3.352, 20.436], [0.825, 5.907, 21.182], [2.509, 1.571, 20.656], [5.956, 4.512, 22.972], [5.955, 7.037, 22.779], [5.8, 1.345, 20.178], [0.752, 9.641, 17.008], [2.376, 0.483, 18.892], [4.651, 2.265, 13.77], [7.706, 0.379, 23.263], [0.704, 5.631, 23.261], [4.711, 4.066, 17.341], [9.386, 8.425, 13.6], [7.705, 1.753, 24.733], [0.706, 0.381, 23.264], [7.732, 5.904, 21.197], [7.707, 5.628, 23.261], [9.458, 7.037, 22.779], [5.954, 8.294, 24.361], [2.456, 9.765, 22.973], [7.774, 4.7, 16.324], [1.998, 2.732, 17.207], [10.402, 1.88, 15.927], [9.806, 1.213, 18.752], [9.819, 0.263, 12.447], [1.515, 4.64, 12.636], [1.911, 8.31, 19.42], [9.783, 9.196, 20.003], [2.08, 4.387, 15.129], [0.689, 7.124, 16.838], [8.459, 5.403, 15.511], [7.824, 8.928, 16.535], [9.428, 1.524, 20.567], [6.296, 5.885, 18.843], [10.296, 5.267, 10.881], [1.896, 6.876, 14.45], [1.763, 8.2, 15.829], [3.57, 0.636, 15.017], [7.673, 7.67, 13.497], [0.472, 9.296, 12.776], [1.227, 9.461, 14.447], [4.099, 1.458, 14.39], [7.303, 1.757, 15.448], [7.261, 9.236, 15.571], [3.829, 5.623, 13.481], [7.727, 1.411, 14.437]]}, "structure_after_r2SCAN": {"cell_angstrom": [10.5, 10.5, 30.0], "elements": "Si O Si O O O O O O Si O O O O Si Si O Si O Si O O O O Si O Si Si O O Si O O Si Si Si O O O Si O Si O O O Si Si Si Si O O O O O O O O O O O Si Si O O Si O O Si O O O O Hf O O O O O O O O O O O Hf Hf Hf O Hf O O O O O Hf Hf O O Hf O Hf O O O Hf O O O O Hf Hf O O Hf O O O O Hf Hf O O Hf Hf O O Hf O O Hf O O O Hf Hf O O O Hf O Hf O Hf O O O O O O O O O O O C C Ta O O O Ta O Ta Ta O C C O O O", "tags": "11101010110010101110000110000110000010011010110111100110111000100001110011112122211211121222111221212222121122212221211121121112211112211221222211111111111111111111111111", "positions_angstrom": [[6.344, 9.342, 10.838], [10.148, 1.074, 10.136], [3.518, 9.298, 11.58], [9.895, 1.526, 6.137], [7.662, 3.129, 9.708], [2.95, 8.216, 5.415], [3.708, 8.017, 12.57], [3.954, 6.67, 8.84], [7.662, 1.531, 11.539], [9.33, 1.444, 11.538], [7.539, 0.433, 5.369], [5.524, 9.154, 5.34], [0.784, 7.574, 11.858], [8.316, 4.594, 7.781], [4.587, 6.754, 13.067], [4.426, 3.384, 8.663], [5.77, 7.284, 14.042], [7.238, 4.451, 8.907], [1.482, 2.873, 10.502], [0.412, 2.685, 6.68], [1.203, 8.597, 7.326], [1.874, 0.763, 8.305], [1.94, 2.366, 6.264], [7.196, 5.643, 9.999], [6.709, 5.404, 11.522], [10.326, 4.081, 6.115], [7.068, 9.426, 5.81], [8.041, 10.284, 8.41], [0.317, 2.795, 8.309], [5.748, 8.263, 9.791], [2.14, 5.222, 13.982], [9.375, 7.399, 7.361], [2.1, 6.208, 6.909], [9.219, 7.242, 5.743], [4.06, 9.236, 6.07], [2.875, 1.327, 7.115], [1.059, 2.635, 19.834], [3.12, 4.274, 8.335], [8.546, 5.795, 5.418], [0.58, 3.898, 11.48], [7.126, 8.682, 12.09], [1.636, 7.568, 6.137], [5.304, 6.144, 11.74], [5.764, 4.244, 8.31], [9.918, 2.888, 12.054], [6.63, 2.654, 10.851], [8.265, 1.59, 6.246], [4.317, 8.196, 9.054], [0.475, 6.695, 10.516], [5.099, 2.661, 10.12], [7.461, 10.116, 9.908], [0.289, 7.352, 5.21], [3.415, 0.221, 6.071], [7.862, 6.054, 12.487], [3.216, 8.862, 10.042], [9.588, 9.929, 8.074], [6.544, 3.853, 11.949], [4.995, 10.085, 11.471], [8.051, 6.406, 15.206], [7.849, 1.303, 7.824], [10.303, 8.498, 8.124], [2.657, 5.803, 8.384], [1.652, 6.128, 9.573], [7.112, 9.356, 7.442], [8.732, 4.411, 6.237], [4.313, 8.902, 7.621], [8.168, 8.371, 5.209], [0.917, 1.776, 9.372], [2.156, 10.013, 12.099], [10.276, 7.875, 9.623], [4.19, 2.051, 7.76], [7.878, 3.098, 5.744], [3.266, 9.005, 18.963], [6.297, 2.246, 19.211], [9.259, 6.134, 19.232], [3.623, 2.159, 19.994], [0.144, 3.581, 24.808], [3.661, 5.114, 21.178], [3.646, 3.582, 24.808], [0.145, 8.83, 24.809], [8.897, 1.172, 22.799], [0.103, 0.25, 21.176], [9.023, 4.416, 15.114], [7.146, 8.829, 24.808], [6.114, 3.68, 17.877], [2.746, 3.311, 18.566], [5.425, 6.179, 20.598], [3.647, 8.83, 24.808], [2.09, 6.238, 20.621], [5.396, 9.147, 22.989], [5.394, 1.174, 22.799], [8.897, 9.147, 22.988], [7.188, 0.237, 21.033], [9.8, 3.847, 17.722], [0.36, 0.704, 17.518], [1.895, 7.68, 24.379], [3.642, 6.39, 24.746], [6.637, 7.737, 20.484], [8.897, 2.43, 24.381], [2.874, 8.261, 17.065], [3.646, 5.015, 23.278], [7.148, 3.581, 24.809], [7.148, 6.388, 24.749], [3.647, 1.14, 24.756], [8.376, 7.005, 20.855], [1.895, 3.899, 22.99], [4.894, -0.397, 18.826], [1.764, 5.001, 19.036], [8.897, 3.894, 22.986], [5.396, 2.43, 24.382], [8.897, 7.679, 24.38], [7.912, 8.292, 17.56], [0.146, 6.388, 24.753], [3.647, -0.232, 23.283], [1.89, 6.426, 22.795], [3.8, 7.428, 20.069], [0.147, 1.139, 24.754], [3.555, -0.202, 21.092], [-0.31, 7.842, 18.574], [0.125, 3.397, 16.028], [1.898, 1.177, 22.8], [6.975, 1.863, 16.439], [-0.33, 4.166, 19.61], [1.896, 2.432, 24.383], [8.939, 2.775, 20.448], [0.265, 5.332, 21.197], [1.973, 1.066, 20.691], [5.397, 3.898, 22.99], [5.397, 6.423, 22.797], [5.311, 0.881, 20.247], [0.221, 9.245, 17.046], [1.866, 0.043, 18.905], [4.548, 2.25, 14.422], [7.147, -0.235, 23.281], [0.145, 5.017, 23.279], [4.305, 3.369, 17.348], [9.363, 8.33, 13.627], [7.146, 1.138, 24.751], [0.147, -0.233, 23.282], [7.199, 5.289, 21.207], [7.148, 5.014, 23.279], [8.899, 6.423, 22.797], [5.396, 7.68, 24.379], [1.897, 9.151, 22.991], [7.211, 4.718, 16.374], [1.582, 2.388, 17.254], [10.074, 1.531, 15.894], [9.325, 0.685, 18.738], [9.867, 0.216, 12.48], [1.541, 4.578, 12.594], [1.382, 7.848, 19.556], [9.233, 8.646, 20.075], [1.749, 4.168, 15.119], [0.336, 6.737, 16.89], [8.09, 5.162, 15.579], [7.59, 8.72, 16.526], [8.907, 0.945, 20.566], [5.658, 5.224, 18.892], [10.298, 5.231, 10.871], [1.638, 6.694, 14.502], [1.404, 7.915, 15.971], [3.346, 0.679, 15.638], [7.66, 7.547, 13.551], [0.487, 9.219, 12.861], [1.178, 9.314, 14.564], [3.935, 1.481, 15.038], [7.322, 1.634, 15.344], [7.245, 9.149, 15.501], [3.716, 5.554, 13.714], [7.622, 1.372, 14.266]]}, "run_times": ["melt and quench of 2 cells with the learned potential PET-MAD, 64 runs (170 atoms): 2,721 to 7,234 s each on 4 vCPUs (AMD EPYC, Intel Xeon).", "r²SCAN relaxation, 125 runs (170 atoms): 143 to 1,451 s each on 16 vCPUs (AMD EPYC, Intel Xeon).", "HSE06 single point, 4 runs (170 atoms): 526 to 774 s each on 16 vCPUs (AMD EPYC, Intel Xeon)."]}